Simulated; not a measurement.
{"formula": "CeAm2O6", "space_group": "P-3m1", "property": "magnetic ground state among collinear orders", "method": {"name": "r²SCAN", "program": "dft", "known_error": "On compounds of Ce, Yb and the actinides in our tests, it told rightly whether a magnet has a net moment or is an antiferromagnet in 29 of 41, and gave moments to 30 of 43 that have no magnetic order."}, "notes": ["The moments are spins alone, and a site's is that within a sphere whose radius is about 0.4 of its atom's shortest bond.", "A label such as O1 counts that element's sites, in the structure's order.", "The values with spin–orbit coupling rest on a further run, with no atom moved and the spins started along c. All the others leave it out.", "The polarisation is averaged over about 0.1 eV.", "Nearly all the compounds of Am from which the hull is built are copies of like elements' compounds, so a missing competing phase is likelier than usual.", "r²SCAN leaves the 4f electron of trivalent Ce at the Fermi level, which can make an insulator a metal. A partly filled 4f shell has several states in r²SCAN, and a calculation can end in one that is up to 0.1 eV per atom above the lowest.", "A partly filled 5f shell has several states in r²SCAN, and a calculation can end in one that is up to 0.1 eV per atom above the lowest, with another gap and another ranking of the magnetic orders. In our tests against measurement, r²SCAN bound trivalent americium too weakly, by about 0.8 eV for each Am atom, and tetravalent by 0.4. So it can make americium divalent where it really isn't.", "The moments on americium are the spins alone, without the orbital moment. In trivalent americium, the usual kind, the orbital moment cancels the spin, so americium may really have no moment.", "r²SCAN can give a metal moments that are too large, or that the real one lacks, and can choose the wrong order."], "caution": "Some of these results are doubtful; see the notes after them.", "values": {"magnetic_order": "ferromagnetic", "kind_of_order_is_decided_in_this_method": false, "net_moment_μB_per_formula_unit": 10.0, "magnetisation_T": 0.99, "site_moments_μB": {"Ce": 0.07, "Am": 4.85, "O1": -0.14, "O2": -0.04, "O3": -0.2}, "spin_polarisation_at_fermi_level_percent": 100, "whole_band_gap_of_the_insulating_spin_eV": 2.62, "with_spin_orbit": {"sizes_of_spin_moments_μB": {"Am": 4.62, "O": {"from": 0.03, "to": 0.16}}, "net_spin_moment_μB_per_formula_unit": 9.67}, "without_it_on_the_same_k_points": {"sizes_of_spin_moments_μB": {"Am": 4.85, "O": {"from": 0.04, "to": 0.2}}, "net_spin_moment_μB_per_formula_unit": 10.0}, "list_of_orders": [{"order": "parallel spins", "energy_meV_per_magnetic_atom": 0}, {"order": "spins opposed in none of the Am–Am pairs at 3.81 Å and all at 6.68 Å", "energy_meV_per_magnetic_atom": 2.2}, {"order": "spins opposed in 28% of the Am–Am pairs at 3.81 Å and 1/3 at 6.68 Å", "energy_meV_per_magnetic_atom": 58}, {"order": "spins opposed in 1/3 of the Am–Am pairs at 3.81 Å and none at 6.68 Å", "energy_meV_per_magnetic_atom": 65}]}, "structure": {"cell": {"a": 3.806, "c": 9.42}, "sites": [["Ce", "1a", 0, 0, 0], ["Am", "2d", "1/3", "2/3", 0.3346], ["O", "2c", 0, 0, 0.2539], ["O", "2d", "1/3", "2/3", 0.0852], ["O", "2d", "1/3", "2/3", 0.5821]], "relaxed_in": "r²SCAN", "starting_structure": "a guess, made by putting other elements into another crystal's structure, with its cell estimated from like compounds, by learned potentials and a fit to DFT's volumes"}, "ground_state": {"method": "r²SCAN", "program": "dft", "energy_above_hull_meV_per_atom": 11}, "notes_on_the_results": {"notes": ["By their coarse meshes of k-points, the list's energies can be several meV off.", "The magnetic order is undecided, since the lowest states are too close to rank with confidence. One of them has opposed spins and no net moment, and the values are for another.", "This is the lowest state found from 13 collinear starts. The list's distances and energies, per Am, are from rougher runs with fewer k-points, on the structure relaxed from parallel spins. With the full k-points, and relaxed only where that promised a gain, the best other state lies 1.9 meV per Am higher. The list leaves out further states, from +66 up.", "It is a half-metal, with its gap in the minority spin. r²SCAN puts the filled 5f levels of americium too high and the empty ones too low, which can close a gap, and then makes its magnetic order and spin polarisation unreliable. Such salts are usually insulators, so the real crystal may well have a gap.", "Spin–orbit coupling takes the ground state's density of states at the Fermi level from 0.58 to 0.70 per eV per atom."]}}